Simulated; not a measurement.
{"formula": "SrFeF5", "space_group": "P2_1/c", "property": "altermagnetism and spin splitting", "method": {"name": "r²SCAN+U (U = 2.5 eV on Fe)", "program": "dft", "known_error": "Its classing of a given order agreed with a second analysis for all 137 antiferromagnets in our tests, and r²SCAN overstated the largest splitting by 40% in the one metal that we set against photoemission (Yang et al., arXiv:2405.12575)."}, "notes": ["These values belong to the calculated collinear order, which may well not be the real one, and another order would have others.", "In the calculated order, spins are opposed in all of the Fe–Fe pairs at 3.92 Å and in none at 5.67 Å. The real crystal's pattern can be another.", "The remaining notes are on the crystal's structure and ground state.", "A crystal with this formula and space group has been made, but this one began from another, predicted structure, and needn't have the same arrangement of atoms.", "In our tests on five chlorides and bromides, the gap in r²SCAN with a U was up to 1.5 eV too narrow. We have tested no fluoride, whose gap may be several eV too narrow.", "r²SCAN+U can choose the wrong magnetic order, or give one to a crystal that really has none."], "caution": "The crystal's structure or ground state is in some doubt; see the notes after the results.", "values": {"is_altermagnet": true, "largest_spin_moment_within_a_sphere_μB": 4.03, "wave_type": "d", "mean_splitting_in_the_top_1_eV_of_filled_states_eV": 0.004, "mean_splitting_in_the_bottom_1_eV_of_empty_states_eV": 0.001, "largest_splitting_in_those_filled_states_eV": 0.03, "is_clearly_below_other_sorts_of_order": false, "best_other_order_less_best_altermagnet_meV_per_magnetic_atom": null}, "structure": {"cell": {"a": 5.674, "b": 10.514, "c": 7.843, "beta": 109.69}, "sites": [["Sr", "4e", 0.0309, 0.0198, 0.2565], ["Fe", "4e", 0.3883, 0.2461, 0.5979], ["F", "4e", 0.1036, 0.1276, 0.5514], ["F", "4e", 0.1483, 0.1159, 0.0083], ["F", "4e", 0.349, 0.2111, 0.337], ["F", "4e", 0.3411, 0.6434, 0.363], ["F", "4e", 0.4046, 0.6039, 0.8191]], "relaxed_in": "r²SCAN+U (U = 2.5 eV on Fe)", "starting_structure": "a guess, made by putting other elements into another crystal's structure, and relaxing or resizing it with learned potentials"}, "ground_state": {"method": "r²SCAN+U", "program": "dft", "energy_above_hull_meV_per_atom": 30, "magnetic_order": "antiferromagnetic"}, "notes_on_the_results": {"notes": ["It is an altermagnet, of d-wave type. No translation or inversion takes one spin's atoms to the other's, but a twofold screw rotation does. So the two spins' bands are split, with a sign that changes across two surfaces through Γ. Of the orders that were searched, the best that isn't an altermagnet came out no higher than it. That compares the best order of each sort on the structure and k-points of the search's rougher runs, and so leaves out what each gains by relaxing. The two oppose about the same shares of the near pairs of spins, so a list of orders by those shares may show them as one. An order that alternates from cell to cell is no altermagnet. For each of the 7 distinct ways to double the cell, the one that is most like this order was also run, with no atom moved from this order's own relaxed structure. The lowest of those, which alternates across the (010) planes, lies within 0.5 meV per Fe of it, which is too close to rank.", "The splittings leave out spin–orbit coupling, and are between each band and the same band of the other spin at its k-point. A mean splitting is over a mesh of 251 k-points that is skewed to keep off the planes where symmetry allows no splitting. The largest splitting found in the top 1 eV of the filled states is 0.030 eV, between −0.89 and −0.86 eV from the valence top, at a point near k = (0.18, 0.28, 0.33). Bands are paired in order of energy, which understates a splitting where they cross. Here k is in the reciprocal axes of the conventional cell.", "The remaining notes are on the crystal's structure and ground state.", "The crystal lies 30 meV per atom above another structure of this formula, a measured one (COD 1525539) in space group P2_1/c too but with its atoms arranged differently."]}, "run_times": {"this_property": ["r²SCAN+U single point with band energies (28 atoms, 90 k-points, bands at 125 k-points, spin-polarised): 2.2 min on 16 vCPUs (Intel Xeon).", "r²SCAN+U single point, 8 runs (spin-polarised): from 20 s to 66 s (both of those: 56 atoms, 24 k-points) on 16 vCPUs, summing to 4.8 min.", "Together these used 1.9 vCPU-hours."]}}